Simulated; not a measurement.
{"formula": "TiFeRh2", "space_group": "P4/mmm", "property": "altermagnetism and spin splitting", "method": {"name": "r²SCAN", "program": "dft", "known_error": "Its classing of a given order agreed with a second analysis for all 137 antiferromagnets in our tests, so it is as sure as the calculated order and structure."}, "notes": ["The remaining notes are on the crystal's structure and ground state.", "r²SCAN puts the magnetic metals Cr, Fe and Co too low in energy beside many of their compounds, so one that has been made can seem unstable, most of all where that element is among its competing phases.", "r²SCAN can give a metal moments that are too large, or that the real one lacks, and can choose the wrong order."], "values": {"is_altermagnet": false, "largest_spin_moment_within_a_sphere_μB": 3.21}, "structure": {"cell": {"a": 4.025, "c": 3.4}, "sites": [["Ti", "1a", 0, 0, 0], ["Fe", "1c", 0.5, 0.5, 0], ["Rh", "2e", 0, 0.5, 0.5]], "relaxed_in": "r²SCAN", "starting_structure": "a calculated one from the Alexandria database"}, "ground_state": {"method": "r²SCAN", "program": "dft", "energy_above_hull_meV_per_atom": 46, "magnetic_order": "antiferromagnetic"}, "notes_on_the_results": {"notes": ["In the calculated order, spins are parallel out to 3.40 Å, and opposed in all of the Fe–Fe pairs at 4.03 Å and in all at 5.27 Å. The real crystal's pattern can be another.", "It isn't an altermagnet, since a translation takes one spin's atoms to the other's, which makes the two spins' bands the same at every k-point. None of the orders that were searched is one."]}}